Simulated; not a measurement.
{"formula": "La2AuGa", "space_group": "Amm2", "property": "electric field gradients and quadrupole couplings", "method": {"name": "r²SCAN", "program": "dft", "known_error": "These runs use the DFT code's usual PAW data, as the ground state did."}, "notes": ["The gradients are for atoms at rest. Vzz is the tensor's principal value of largest size. A coupling is the size of eQVzz/h, for the isotope's tabulated quadrupole moment Q (Stone, IAEA, INDC(NDS)-0833, 2021). A site's number counts its element's sites in the structure's order.", "Spin–orbit coupling is left out, which can move the gradients at and beside Au. In our tests it moved some heavy elements' by next to nothing, and Bi's in Bi₂Se₃ by over half.", "The gradients are those of the magnetic state, whose order, uneven filling of the orbitals or slight distortion can give a site a gradient or an asymmetry that the structure's symmetry forbids. Where it makes a site's atoms differ, the largest is given. An NQR line leaves out the hyperfine field of that order, which would split it."], "caution": "Some of these results are doubtful; see the notes after them.", "structure": {"cell": {"a": 4.606, "b": 4.205, "c": 11.553}, "sites": [["La", "2a", 0, 0, 0], ["La", "2b", 0.5, 0, 0.2765], ["Au", "2a", 0, 0, 0.7164], ["Ga", "2b", 0.5, 0, 0.5619]], "relaxed_in": "r²SCAN", "starting_structure": "a calculated one from the Open Quantum Materials Database"}, "values": {"sites": {"La1": {"Vzz_1e21_V_per_m2": 6.42, "asymmetry": 0.98, "isotope": "139La", "quadrupole_coupling_size_MHz": 32.0, "highest_NQR_line_MHz": 6.14}, "La2": {"Vzz_1e21_V_per_m2": 1.49, "asymmetry": 0.99, "isotope": "139La", "quadrupole_coupling_size_MHz": 7.42, "highest_NQR_line_MHz": 1.42}, "Au": {"Vzz_1e21_V_per_m2": 29.9, "asymmetry": 0.05, "Vzz_axis": "along b", "isotope": "197Au", "quadrupole_coupling_size_MHz": 395, "highest_NQR_line_MHz": 198}, "Ga": {"Vzz_1e21_V_per_m2": 2.85, "asymmetry": 0.2, "isotope": "69Ga", "quadrupole_coupling_size_MHz": 11.8, "highest_NQR_line_MHz": 5.93}}}, "ground_state": {"method": "r²SCAN", "program": "dft", "energy_above_hull_meV_per_atom": 52, "magnetic_order": "ferromagnetic", "kind_of_order_is_decided_in_this_method": false}, "notes_on_the_results": {"notes": ["By Löwdin's projections in the DFT code, Au's d orbitals hold 9.54 electrons, and dxy + dx²−y² − (dxz + dyz)/2 − dz² is −0.02, with z along the axis of Vzz. These counts move charge from anions to cations, so they compare only between sites with like neighbours, and to about 0.03 electron. A positive imbalance makes Vzz more positive, but uneven p orbitals, which aren't counted, often outweigh it.", "The gradient at Au is less sure than the known error says. Those of linear gold(I) were 11 to 38% too small, and those of square-planar gold(III) up to 1.9 mm/s off, most of all where the measured one is near zero.", "At La1, La2 and Ga, a coarser mesh of k-points may change the gradient by up to a quarter, or by 0.04 × 10²¹ V/m² where it is small.", "Where the asymmetry is near 1, Vzz's sign and axis say little.", "The remaining notes are on the crystal's structure and ground state.", "The magnetic order is undecided, since a rougher run with opposed spins, which are slight within the atomic spheres, ended near or below parallel spins and wasn't followed up. DFT often gives a metal weak moments that the real one lacks, so this one's may not be real."]}, "run_times": {"this_property": ["r²SCAN single point with electric field gradients (4 atoms, 9,438 k-points, spin-polarised): 9.4 min on 16 vCPUs (Intel Xeon).", "r²SCAN single point with electric field gradients on a coarser k-mesh as a check (4 atoms, 3,600 k-points, spin-polarised): 2.8 min on 16 vCPUs (Intel Xeon).", "r²SCAN single point (4 atoms, 1,920 k-points, spin-polarised): 1.8 min on 16 vCPUs (AMD EPYC).", "Together these used 3.7 vCPU-hours."]}}